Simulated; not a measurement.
{"material": "Ag on InAs(110)", "family": "semiconductors under one contact", "design": {"semiconductor": "InAs", "face": "(110)", "contact": "Ag"}, "name": "Ag on InAs(110)", "semiconductor": "InAs", "semiconductor_face": "(110)", "contact": "Ag", "contact_structure": "fcc", "contact_space_group": "Fm-3m", "spin": "none, so any magnetic order is left out", "terminating_element": null, "segregated_element": null, "method": "Periodic cells of alternating semiconductor and contact, each with two interfaces and its own orientation of the contact, which takes the strain. The learned potential PET-MAD chose each cell's endings and arrangement. Our DFT code then relaxed all but the semiconductor's middle in r²SCAN (PAW, 480 eV). A barrier joins r²SCAN's Fermi level to the bulk's HSE06 band edges through the electrostatic potential in that middle, with spin–orbit coupling in the valence edge. It and the interface energy are means of the cell's two interfaces. The interface energy is against the bulk semiconductor and the strained contact, whose strain energy is the learned potential's, at the chemical potentials given, which are in the middle of any range that is left free, and against the pure element for any added atoms. That with no reservoir has each cell at the potentials that favour it least, of those that the two crystals allow. A relaxation has settled once its forces are under 0.12 eV/Å and the next step promises under 0.03 eV, or once they are under 0.35 eV/Å and two steps have gained under 0.03 eV.", "check_against_measurements": {"summary": "The calculated electron barriers were compared with 84 published values, for cleanly laid metals and a few silicides on 16 semiconductors, and their difference between two semiconductors under one contact was 0.42 eV off (root mean square), or 0.38 eV without two partly finished cases. Diamond, SiC, GaN and ZnO were then set aside, as their barriers had been 0.6 to 1.2 eV off in separate checks of changing the contact, and on the other eleven it was 0.30 eV off, against 0.58 eV for predicting none, with barriers that were 0.16 eV too low on average, and nearly 0.4 eV on ZnS, ZnTe and CdTe. The difference between two contacts on one III–V crystal was worse than predicting none, and so was that between two nitrides or other such compounds on Si or Ge. On Ge, counting a later comparison, six of the seven contacts that were calculated under 0.35 eV measure 0.49 to 0.60. The ordered alloys, InAs, GaSb, AlSb, AlP, BP, BAs, BeTe, CdSe, the polar faces of CdS, compound contacts on any of these but Si and Ge, hole barriers, interface energies and the effect of changing the face are unchecked.", "properties": {"electron barrier": {"bar": "missed, with an error in a change of 0.42 eV, against a bar of 0.40 and 1.50 for predicting no change, once two partly finished cases are counted", "least_change_taken_as_resolved": "0.45 eV"}}, "failed": {"a barrier's change between two contacts on one III–V crystal": "an error in a change of 0.22 eV, against a bar of 0.40 and 0.17 for predicting no change", "a barrier's change between two nitrides or other such compounds on Si or Ge": "an error in a change of 0.36 eV, against a bar of 0.40 and 0.26 for predicting no change"}}, "notes": ["arsenic's chemical potential is against its layers as r²SCAN relaxed them, which lie much further apart than in grey arsenic", "every interface is clean and at 0 K; the search lets the outer 3 to 4 Å of each crystal mix, which for a reactive metal can take up most or all of the contact, as that may be only 11 Å thick", "the search is short and can miss the lowest arrangement, and the barriers have no image lowering or band bending", "the k-mesh is shifted to leave out the zone's centre, so states at a band's very edge aren't sampled; a negative barrier means that the Fermi level lies in the band, and its size is rough", "VASP supplied the band edges' small steps from the k-mesh to the true extrema, and the spin–orbit shift"], "caution": "Some of these results are doubtful; see the notes after them.", "electron_barrier_eV": -0.31, "hole_barrier_eV": 0.55, "hse06_band_gap_eV": 0.25, "interface_energy_J_per_m2": 0.7, "interface_energy_with_no_reservoir_J_per_m2": 0.7, "values_are": "means over the cells", "cells_without_a_result": 0, "barrier_standard_error_eV": 0.07, "barrier_standard_error_is": "from the 0.14 eV by which such a contact's cells usually scatter", "chemical_potentials_against_the_elements_eV": {"In": -0.39, "As": -0.39, "Ag": 0.0}, "cells": [{"contact_face": "(111)", "contact_strains_percent": [2.5, -3.9], "area_angstrom2": 79.1, "formula": "Ag66As36In36", "electron_barrier_eV": -0.34, "hole_barrier_eV": 0.59, "interface_energy_J_per_m2": 0.66, "k_mesh": [4, 4, 1], "largest_force_eV_per_angstrom": 0.033, "relaxation_settled": true, "thickest_mixed_layer_angstrom": 0.0, "contact_atoms": 66, "contact_atoms_over_3.6_angstrom_from_the_semiconductors": 44, "structure_from_the_learned_potential": {"lattice_angstrom": [[4.319, 6.108, 0.0], [-8.638, 6.108, 0.0], [1.827, -4.204, 40.446]], "species": ["Ag", "Ag", "Ag", "Ag", "Ag", "Ag", "Ag", "Ag", "Ag", "Ag", "Ag", "Ag", "Ag", "Ag", "Ag", "Ag", "Ag", "Ag", "Ag", "Ag", "Ag", "Ag", "As", "As", "As", "In", "In", "In", "As", "In", "In", "As", "As", "In", "As", "As", "As", "In", "In", "In", "In", "As", "In", "As", "In", "As", "In", "As", "In", "As", "In", "As", "In", "As", "In", "As", "In", "As", "In", "As", "In", "As", "In", "As", "In", "As", "In", "As", "In", "As", "In", "As", "In", "As", "In", "As", "In", "In", "In", "As", "As", "As", "In", "As", "As", "In", "In", "As", "In", "In", "In", "As", "As", "As", "Ag", "Ag", "Ag", "Ag", "Ag", "Ag", "Ag", "Ag", "Ag", "Ag", "Ag", "Ag", "Ag", "Ag", "Ag", "Ag", "Ag", "Ag", "Ag", "Ag", "Ag", "Ag", "Ag", "Ag", "Ag", "Ag", "Ag", "Ag", "Ag", "Ag", "Ag", "Ag", "Ag", "Ag", "Ag", "Ag", "Ag", "Ag", "Ag", "Ag", "Ag", "Ag", "Ag", "Ag"], "cartesian_positions_angstrom": [[-3.78, 6.887, -16.685], [-0.27, 0.236, -16.662], [-1.058, 5.779, -16.662], [-6.559, 8.0, -16.672], [-6.166, 5.204, -16.662], [-1.438, 8.57, -16.658], [1.31, 7.432, -16.644], [-0.668, 3.008, -16.608], [1.716, 4.646, -16.593], [-4.222, 9.639, -16.593], [-3.401, 4.089, -16.581], [-5.438, 6.745, -14.402], [-0.349, 7.349, -14.338], [-3.512, 11.182, -14.298], [-3.06, 8.461, -14.271], [0.463, 1.785, -14.279], [-2.683, 5.623, -14.257], [2.426, 6.152, -14.256], [0.044, 4.555, -14.236], [-2.291, 2.87, -14.179], [-5.041, 4.019, -14.112], [-5.837, 9.515, -14.004], [-6.47, 7.736, -11.988], [-2.137, 7.665, -11.947], [-2.204, 1.617, -11.895], [-4.312, 6.039, -11.887], [4.273, 6.142, -11.84], [0.026, 6.044, -11.818], [-4.298, 10.697, -9.73], [-2.155, 9.154, -9.734], [-6.446, 9.167, -9.728], [-4.328, 4.581, -9.713], [0.013, 4.547, -9.686], [-2.169, 3.07, -9.674], [-6.471, 7.639, -7.577], [-2.159, 7.636, -7.575], [2.164, 7.623, -7.555], [-4.308, 12.221, -7.543], [-4.319, 6.119, -7.538], [-0.002, 6.119, -7.534], [-2.16, 9.162, -5.399], [-4.319, 4.581, -5.399], [-6.478, 9.162, -5.399], [-4.319, 10.689, -5.399], [-2.16, 3.054, -5.399], [0.0, 4.581, -5.399], [-4.319, 6.108, -3.239], [-2.16, 7.635, -3.239], [-8.638, 6.108, -3.239], [-6.478, 7.635, -3.239], [0.0, 6.108, -3.239], [-2.16, 1.527, -3.239], [-2.16, 9.162, -1.08], [-4.319, 4.581, -1.08], [-6.478, 9.162, -1.08], [-4.319, 10.689, -1.08], [-2.16, 3.054, -1.08], [0.0, 4.581, -1.08], [-4.319, 6.108, 1.08], [-2.16, 7.635, 1.08], [-8.638, 6.108, 1.08], [-6.478, 7.635, 1.08], [0.0, 6.108, 1.08], [-2.16, 1.527, 1.08], [-2.16, 9.162, 3.239], [-4.319, 4.581, 3.239], [-6.478, 9.162, 3.239], [-4.319, 10.689, 3.239], [-2.16, 3.054, 3.239], [0.0, 4.581, 3.239], [-4.319, 6.108, 5.399], [-2.16, 7.635, 5.399], [-8.638, 6.108, 5.399], [-6.478, 7.635, 5.399], [0.0, 6.108, 5.399], [-2.16, 1.527, 5.399], [2.152, 3.071, 7.529], [-2.173, 3.067, 7.534], [-2.157, 9.17, 7.54], [-4.32, 10.683, 7.558], [-0.011, 4.581, 7.574], [-4.322, 4.59, 7.582], [-0.019, 0.03, 9.672], [-6.477, 7.617, 9.688], [2.126, 7.627, 9.704], [-0.02, 6.096, 9.733], [-4.305, 6.12, 9.734], [-2.156, 7.647, 9.729], [-6.472, 9.128, 11.809], [-2.225, 9.196, 11.843], [-2.179, 2.96, 11.882], [-4.372, 10.801, 11.898], [-0.019, 4.6, 11.942], [-4.325, 4.681, 11.99], [-3.631, 6.543, 13.969], [1.492, 7.157, 14.139], [4.228, 6.003, 14.162], [-0.492, 2.649, 14.252], [-6.397, 7.68, 14.244], [-0.848, 5.49, 14.258], [-4.029, 9.276, 14.264], [-5.985, 4.912, 14.265], [1.843, 4.37, 14.315], [-1.317, 8.201, 14.315], [-3.246, 3.776, 14.391], [-5.259, 6.428, 16.596], [2.582, 5.884, 16.604], [0.605, 1.411, 16.608], [-2.513, 5.346, 16.617], [-3.3, 10.874, 16.612], [-2.956, 8.081, 16.628], [-0.149, 6.981, 16.629], [-5.668, 9.212, 16.651], [-2.131, 2.549, 16.662], [0.219, 4.199, 16.67], [-4.898, 3.647, 16.697], [-1.03, 1.293, 19.014], [-1.43, 4.078, 19.035], [-4.172, 5.186, 19.029], [-6.919, 6.288, 19.011], [0.938, 5.731, 19.029], [-1.821, 6.852, 19.014], [-4.571, 7.952, 19.025], [1.329, 2.949, 19.024], [0.544, 8.503, 19.039], [-2.225, 9.622, 19.034], [-4.955, 10.74, 19.021], [-0.319, 2.822, 21.393], [-0.732, 5.597, 21.418], [-3.468, 6.701, 21.435], [-6.21, 7.808, 21.422], [1.646, 7.248, 21.428], [-1.116, 8.37, 21.399], [-3.866, 9.486, 21.413], [2.037, 4.483, 21.419], [-3.08, 3.929, 21.408], [-5.833, 5.045, 21.426], [-4.257, 12.259, 21.426]]}, "structure_relaxed_in_r2scan": {"lattice_angstrom": [[4.319, 6.108, 0.0], [-8.638, 6.108, 0.0], [1.876, -4.173, 40.43]], "species": ["Ag", "Ag", "Ag", "Ag", "Ag", "Ag", "Ag", "Ag", "Ag", "Ag", "Ag", "Ag", "Ag", "Ag", "Ag", "Ag", "Ag", "Ag", "Ag", "Ag", "Ag", "Ag", "As", "As", "As", "In", "In", "In", "As", "In", "In", "As", "As", "In", "As", "As", "As", "In", "In", "In", "In", "As", "In", "As", "In", "As", "In", "As", "In", "As", "In", "As", "In", "As", "In", "As", "In", "As", "In", "As", "In", "As", "In", "As", "In", "As", "In", "As", "In", "As", "In", "As", "In", "As", "In", "As", "In", "In", "In", "As", "As", "As", "In", "As", "As", "In", "In", "As", "In", "In", "In", "As", "As", "As", "Ag", "Ag", "Ag", "Ag", "Ag", "Ag", "Ag", "Ag", "Ag", "Ag", "Ag", "Ag", "Ag", "Ag", "Ag", "Ag", "Ag", "Ag", "Ag", "Ag", "Ag", "Ag", "Ag", "Ag", "Ag", "Ag", "Ag", "Ag", "Ag", "Ag", "Ag", "Ag", "Ag", "Ag", "Ag", "Ag", "Ag", "Ag", "Ag", "Ag", "Ag", "Ag", "Ag", "Ag"], "cartesian_positions_angstrom": [[-3.774, 6.894, -16.68], [-0.278, 0.238, -16.663], [-1.069, 5.783, -16.672], [-6.561, 8.004, -16.664], [-6.177, 5.209, -16.673], [-1.446, 8.573, -16.652], [1.318, 7.438, -16.645], [-0.68, 3.007, -16.605], [1.707, 4.646, -16.608], [-4.223, 9.641, -16.6], [-3.399, 4.088, -16.588], [-5.421, 6.75, -14.415], [-0.334, 7.357, -14.367], [-3.513, 11.189, -14.308], [-3.043, 8.476, -14.272], [0.466, 1.792, -14.304], [-2.675, 5.625, -14.268], [2.433, 6.147, -14.26], [0.043, 4.562, -14.254], [-2.29, 2.874, -14.162], [-5.025, 4.026, -14.137], [-5.837, 9.513, -14.035], [-6.464, 7.73, -11.969], [-2.155, 7.646, -11.931], [-2.203, 1.608, -11.863], [-4.323, 5.99, -11.906], [4.282, 6.136, -11.851], [0.017, 6.039, -11.839], [-4.296, 10.697, -9.713], [-2.156, 9.145, -9.748], [-6.445, 9.167, -9.745], [-4.332, 4.576, -9.684], [0.015, 4.554, -9.675], [-2.164, 3.076, -9.68], [-6.476, 7.652, -7.568], [-2.163, 7.643, -7.563], [2.163, 7.631, -7.546], [-4.309, 12.223, -7.556], [-4.326, 6.124, -7.547], [-0.004, 6.121, -7.55], [-2.16, 9.162, -5.399], [-4.319, 4.581, -5.399], [-6.478, 9.162, -5.399], [-4.319, 10.689, -5.399], [-2.16, 3.054, -5.399], [0.0, 4.581, -5.399], [-4.319, 6.108, -3.239], [-2.16, 7.635, -3.239], [-8.638, 6.108, -3.239], [-6.478, 7.635, -3.239], [0.0, 6.108, -3.239], [-2.16, 1.527, -3.239], [-2.16, 9.162, -1.08], [-4.319, 4.581, -1.08], [-6.478, 9.162, -1.08], [-4.319, 10.689, -1.08], [-2.16, 3.054, -1.08], [0.0, 4.581, -1.08], [-4.319, 6.108, 1.08], [-2.16, 7.635, 1.08], [-8.638, 6.108, 1.08], [-6.478, 7.635, 1.08], [0.0, 6.108, 1.08], [-2.16, 1.527, 1.08], [-2.16, 9.162, 3.239], [-4.319, 4.581, 3.239], [-6.478, 9.162, 3.239], [-4.319, 10.689, 3.239], [-2.16, 3.054, 3.239], [0.0, 4.581, 3.239], [-4.319, 6.108, 5.399], [-2.16, 7.635, 5.399], [-8.638, 6.108, 5.399], [-6.478, 7.635, 5.399], [0.0, 6.108, 5.399], [-2.16, 1.527, 5.399], [2.15, 3.073, 7.548], [-2.176, 3.073, 7.548], [-2.159, 9.173, 7.556], [-4.322, 10.694, 7.549], [-0.013, 4.59, 7.561], [-4.326, 4.603, 7.571], [-0.019, 0.038, 9.684], [-6.48, 7.627, 9.681], [2.119, 7.631, 9.683], [-0.026, 6.097, 9.744], [-4.309, 6.123, 9.75], [-2.161, 7.655, 9.716], [-6.49, 9.128, 11.834], [-2.237, 9.181, 11.871], [-2.195, 2.933, 11.905], [-4.385, 10.801, 11.876], [-0.04, 4.595, 11.921], [-4.337, 4.684, 11.98], [-3.632, 6.517, 13.989], [1.492, 7.128, 14.141], [4.225, 5.979, 14.171], [-0.505, 2.622, 14.283], [-6.405, 7.657, 14.246], [-0.851, 5.47, 14.268], [-4.04, 9.248, 14.281], [-5.993, 4.892, 14.298], [1.839, 4.338, 14.367], [-1.336, 8.18, 14.335], [-3.255, 3.745, 14.412], [-5.263, 6.408, 16.6], [2.584, 5.865, 16.615], [0.607, 1.408, 16.62], [-2.521, 5.334, 16.62], [-3.316, 10.87, 16.622], [-2.961, 8.075, 16.644], [-0.151, 6.97, 16.633], [-5.662, 9.183, 16.669], [-2.134, 2.525, 16.676], [0.198, 4.196, 16.678], [-4.904, 3.632, 16.707], [-1.022, 1.278, 19.012], [-1.427, 4.071, 19.036], [-4.169, 5.185, 19.031], [-6.916, 6.294, 19.015], [0.94, 5.74, 19.031], [-1.814, 6.846, 19.012], [-4.566, 7.939, 19.02], [1.331, 2.957, 19.02], [0.544, 8.502, 19.032], [-2.219, 9.624, 19.032], [-4.947, 10.73, 19.022], [-0.294, 2.826, 21.383], [-0.715, 5.604, 21.413], [-3.447, 6.716, 21.429], [-6.183, 7.828, 21.416], [1.669, 7.271, 21.427], [-1.09, 8.38, 21.397], [-3.844, 9.491, 21.402], [2.052, 4.505, 21.413], [-3.066, 3.942, 21.403], [-5.818, 5.059, 21.418], [-4.237, 12.266, 21.421]]}}, {"contact_face": "(111)", "contact_strains_percent": [-0.8, -2.8], "area_angstrom2": 105.5, "formula": "Ag90As48In48", "electron_barrier_eV": -0.28, "hole_barrier_eV": 0.53, "interface_energy_J_per_m2": 0.69, "k_mesh": [4, 2, 1], "largest_force_eV_per_angstrom": 0.037, "relaxation_settled": true, "thickest_mixed_layer_angstrom": 0.0, "contact_atoms": 90, "contact_atoms_over_3.6_angstrom_from_the_semiconductors": 60, "structure_from_the_learned_potential": {"lattice_angstrom": [[-8.638, 0.0, 0.0], [-4.319, -12.216, 0.0], [-2.168, -4.506, 40.65]], "species": ["Ag", "Ag", "Ag", "Ag", "Ag", "Ag", "Ag", "Ag", "Ag", "Ag", "Ag", "Ag", "Ag", "Ag", "Ag", "Ag", "Ag", "Ag", "Ag", "Ag", "Ag", "Ag", "Ag", "Ag", "Ag", "Ag", "Ag", "Ag", "Ag", "Ag", "As", "As", "As", "In", "In", "As", "In", "In", "As", "In", "In", "As", "As", "In", "As", "In", "As", "As", "In", "As", "In", "In", "As", "In", "In", "As", "In", "As", "In", "As", "In", "As", "In", "As", "In", "As", "In", "As", "In", "As", "In", "As", "In", "As", "In", "As", "In", "As", "In", "As", "In", "As", "In", "As", "In", "As", "In", "As", "In", "As", "In", "As", "In", "As", "In", "As", "In", "As", "In", "As", "In", "As", "In", "As", "In", "In", "As", "In", "As", "As", "In", "As", "In", "As", "As", "In", "In", "As", "In", "As", "In", "In", "In", "As", "As", "As", "Ag", "Ag", "Ag", "Ag", "Ag", "Ag", "Ag", "Ag", "Ag", "Ag", "Ag", "Ag", "Ag", "Ag", "Ag", "Ag", "Ag", "Ag", "Ag", "Ag", "Ag", "Ag", "Ag", "Ag", "Ag", "Ag", "Ag", "Ag", "Ag", "Ag", "Ag", "Ag", "Ag", "Ag", "Ag", "Ag", "Ag", "Ag", "Ag", "Ag", "Ag", "Ag", "Ag", "Ag", "Ag", "Ag", "Ag", "Ag", "Ag", "Ag", "Ag", "Ag", "Ag", "Ag", "Ag", "Ag", "Ag", "Ag", "Ag", "Ag"], "cartesian_positions_angstrom": [[-6.908, -11.515, -16.754], [-9.797, -11.51, -16.734], [-2.586, -4.176, -16.772], [-8.348, -4.164, -16.748], [-5.469, -4.172, -16.764], [-4.022, -6.617, -16.731], [-9.797, -6.627, -16.725], [-6.9, -6.627, -16.722], [-12.66, -11.5, -16.691], [-4.025, -1.8, -16.67], [-8.348, -9.083, -16.659], [-11.23, -9.059, -16.662], [-5.456, -9.07, -16.654], [-1.167, -1.766, -16.62], [-6.89, -1.758, -16.592], [-4.038, -0.162, -14.47], [-6.916, -4.892, -14.424], [-9.78, -4.914, -14.426], [-4.039, -4.879, -14.429], [-1.177, -0.072, -14.37], [-8.35, -7.386, -14.321], [-6.896, -0.086, -14.292], [-6.902, -9.809, -14.291], [-5.447, -7.368, -14.272], [-9.779, -9.817, -14.26], [-2.603, -7.362, -14.211], [-4.013, -9.805, -14.156], [-8.358, -2.452, -14.102], [-2.596, -2.504, -13.903], [-5.483, -2.48, -13.684], [-2.204, -4.421, -11.966], [-6.526, -10.818, -11.946], [-10.815, -10.638, -11.945], [-8.574, -5.929, -11.899], [-4.276, -6.19, -11.894], [-6.325, -4.412, -11.878], [-8.603, -0.127, -11.851], [-4.42, -0.158, -11.779], [-8.607, -7.596, -9.825], [-6.483, -9.19, -9.81], [-10.77, -9.125, -9.745], [-4.32, -7.663, -9.738], [-8.625, -1.549, -9.664], [-2.157, -3.043, -9.677], [-4.326, -1.559, -9.598], [-6.477, -3.054, -9.6], [-6.472, -10.651, -7.594], [-10.785, -10.658, -7.586], [-8.642, -6.151, -7.572], [-2.15, -4.61, -7.564], [-4.312, -6.128, -7.554], [-4.316, -12.176, -7.526], [-6.484, -4.636, -7.524], [-8.625, -12.164, -7.499], [-6.478, -3.054, -5.399], [-8.638, -7.635, -5.399], [-2.16, -3.054, -5.399], [-4.319, -7.635, -5.399], [-6.478, -9.162, -5.399], [-4.319, -1.527, -5.399], [-10.797, -9.162, -5.399], [-8.638, -1.527, -5.399], [-4.319, 0.0, -3.239], [-6.478, -4.581, -3.239], [0.0, 0.0, -3.239], [-2.16, -4.581, -3.239], [-4.319, -6.108, -3.239], [-6.478, -10.689, -3.239], [-8.638, -6.108, -3.239], [-10.797, -10.689, -3.239], [-6.478, -9.162, -1.08], [-4.319, -1.527, -1.08], [-10.797, -9.162, -1.08], [-8.638, -1.527, -1.08], [-2.16, -3.054, -1.08], [-4.319, -7.635, -1.08], [-6.478, -3.054, -1.08], [-8.638, -7.635, -1.08], [-4.319, -6.108, 1.08], [-6.478, -10.689, 1.08], [-8.638, -6.108, 1.08], [-10.797, -10.689, 1.08], [-8.638, 0.0, 1.08], [-2.16, -4.581, 1.08], [-4.319, 0.0, 1.08], [-6.478, -4.581, 1.08], [-2.16, -3.054, 3.239], [-4.319, -7.635, 3.239], [-6.478, -3.054, 3.239], [-8.638, -7.635, 3.239], [-10.797, -9.162, 3.239], [-8.638, -1.527, 3.239], [-6.478, -9.162, 3.239], [-4.319, -1.527, 3.239], [-8.638, 0.0, 5.399], [-2.16, -4.581, 5.399], [-4.319, 0.0, 5.399], [-6.478, -4.581, 5.399], [-8.638, -6.108, 5.399], [-10.797, -10.689, 5.399], [-4.319, -6.108, 5.399], [-6.478, -10.689, 5.399], [-6.476, -3.005, 7.503], [-8.653, -7.681, 7.529], [-2.166, -3.012, 7.526], [-6.482, -9.176, 7.548], [-4.319, -7.66, 7.566], [-10.81, -9.201, 7.57], [-8.635, -1.497, 7.587], [-4.324, -1.491, 7.591], [-8.651, -6.087, 9.598], [-6.501, -4.591, 9.623], [-4.336, -6.083, 9.673], [-2.166, -4.592, 9.672], [-6.495, -10.728, 9.719], [-12.946, -12.195, 9.756], [-4.338, -0.038, 9.81], [-10.784, -10.664, 9.811], [-6.588, -3.192, 11.816], [-8.513, -7.472, 11.856], [-6.464, -9.247, 11.859], [-2.152, -3.199, 11.881], [-10.754, -8.996, 11.87], [-4.385, -7.486, 11.95], [-8.687, -1.484, 11.96], [-4.373, -1.642, 11.962], [-7.655, -5.57, 13.691], [-4.764, -5.59, 13.908], [-10.528, -5.53, 14.108], [-1.871, -0.682, 14.162], [-4.77, -10.456, 14.186], [-7.626, -10.45, 14.242], [-7.633, -0.685, 14.271], [-10.52, -10.461, 14.296], [-4.752, -0.665, 14.314], [-9.065, -3.183, 14.336], [-9.093, -7.988, 14.386], [-3.308, -8.012, 14.386], [-6.208, -7.989, 14.385], [-3.349, -3.171, 14.417], [-6.216, -3.275, 14.517], [-6.208, -6.274, 16.589], [-3.326, -6.297, 16.636], [-9.078, -6.295, 16.642], [-6.196, -11.223, 16.649], [-11.968, -11.215, 16.662], [-9.074, -11.21, 16.677], [-9.087, -1.443, 16.692], [-6.204, -1.431, 16.703], [-3.307, -1.432, 16.706], [-1.874, -3.89, 16.747], [-10.518, -8.753, 16.736], [-7.643, -8.76, 16.732], [-4.763, -8.768, 16.732], [-7.675, -3.89, 16.791], [-4.741, -3.892, 16.799], [-9.08, -9.554, 19.111], [-11.956, -9.557, 19.106], [-10.519, -11.993, 19.108], [-6.201, -9.558, 19.099], [-4.761, -11.998, 19.096], [-7.641, -2.214, 19.138], [-7.638, -11.994, 19.105], [-1.88, -2.219, 19.133], [-9.086, -4.68, 19.164], [-4.759, -2.212, 19.139], [-3.311, -4.679, 19.156], [-10.519, -7.098, 19.11], [-6.203, -4.679, 19.138], [-4.762, -7.097, 19.077], [-7.638, -7.096, 19.086], [-10.516, -10.346, 21.516], [-4.756, -10.349, 21.493], [-7.635, -0.575, 21.553], [-7.64, -10.348, 21.5], [-1.88, -0.572, 21.55], [-9.083, -3.01, 21.543], [-4.76, -0.576, 21.56], [-3.313, -3.011, 21.54], [-10.517, -5.466, 21.599], [-6.2, -3.014, 21.523], [-4.758, -5.471, 21.547], [-3.318, -7.889, 21.509], [-7.639, -5.469, 21.568], [-6.199, -7.896, 21.49], [-9.078, -7.886, 21.52]]}, "structure_relaxed_in_r2scan": {"lattice_angstrom": [[-8.638, 0.0, 0.0], [-4.319, -12.216, 0.0], [-2.183, -4.532, 40.659]], "species": ["Ag", "Ag", "Ag", "Ag", "Ag", "Ag", "Ag", "Ag", "Ag", "Ag", "Ag", "Ag", "Ag", "Ag", "Ag", "Ag", "Ag", "Ag", "Ag", "Ag", "Ag", "Ag", "Ag", "Ag", "Ag", "Ag", "Ag", "Ag", "Ag", "Ag", "As", "As", "As", "In", "In", "As", "In", "In", "As", "In", "In", "As", "As", "In", "As", "In", "As", "As", "In", "As", "In", "In", "As", "In", "In", "As", "In", "As", "In", "As", "In", "As", "In", "As", "In", "As", "In", "As", "In", "As", "In", "As", "In", "As", "In", "As", "In", "As", "In", "As", "In", "As", "In", "As", "In", "As", "In", "As", "In", "As", "In", "As", "In", "As", "In", "As", "In", "As", "In", "As", "In", "As", "In", "As", "In", "In", "As", "In", "As", "As", "In", "As", "In", "As", "As", "In", "In", "As", "In", "As", "In", "In", "In", "As", "As", "As", "Ag", "Ag", "Ag", "Ag", "Ag", "Ag", "Ag", "Ag", "Ag", "Ag", "Ag", "Ag", "Ag", "Ag", "Ag", "Ag", "Ag", "Ag", "Ag", "Ag", "Ag", "Ag", "Ag", "Ag", "Ag", "Ag", "Ag", "Ag", "Ag", "Ag", "Ag", "Ag", "Ag", "Ag", "Ag", "Ag", "Ag", "Ag", "Ag", "Ag", "Ag", "Ag", "Ag", "Ag", "Ag", "Ag", "Ag", "Ag", "Ag", "Ag", "Ag", "Ag", "Ag", "Ag", "Ag", "Ag", "Ag", "Ag", "Ag", "Ag"], "cartesian_positions_angstrom": [[-6.902, -11.503, -16.742], [-9.796, -11.49, -16.732], [-2.573, -4.166, -16.79], [-8.338, -4.15, -16.772], [-5.468, -4.164, -16.799], [-4.014, -6.612, -16.752], [-9.793, -6.617, -16.734], [-6.888, -6.619, -16.725], [-12.652, -11.482, -16.704], [-4.016, -1.798, -16.681], [-8.344, -9.072, -16.663], [-11.218, -9.05, -16.672], [-5.455, -9.063, -16.665], [-1.16, -1.759, -16.627], [-6.883, -1.753, -16.613], [-4.045, -0.157, -14.493], [-6.9, -4.848, -14.454], [-9.772, -4.892, -14.449], [-4.041, -4.858, -14.493], [-1.176, -0.061, -14.393], [-8.35, -7.365, -14.338], [-6.895, -0.083, -14.318], [-6.899, -9.794, -14.287], [-5.436, -7.351, -14.292], [-9.784, -9.8, -14.252], [-2.606, -7.342, -14.22], [-4.009, -9.798, -14.205], [-8.362, -2.429, -14.111], [-2.594, -2.493, -13.922], [-5.481, -2.458, -13.656], [-2.214, -4.405, -11.955], [-6.533, -10.835, -11.937], [-10.819, -10.675, -11.935], [-8.604, -5.952, -11.921], [-4.269, -6.203, -11.925], [-6.339, -4.44, -11.88], [-8.61, -0.178, -11.873], [-4.424, -0.214, -11.809], [-8.627, -7.604, -9.822], [-6.492, -9.196, -9.833], [-10.792, -9.139, -9.768], [-4.333, -7.657, -9.729], [-8.632, -1.557, -9.645], [-2.166, -3.05, -9.68], [-4.336, -1.564, -9.576], [-6.485, -3.073, -9.621], [-6.474, -10.645, -7.587], [-10.791, -10.653, -7.578], [-8.644, -6.154, -7.59], [-2.153, -4.611, -7.55], [-4.316, -6.128, -7.568], [-4.318, -12.176, -7.541], [-6.489, -4.634, -7.515], [-8.628, -12.161, -7.512], [-6.478, -3.054, -5.399], [-8.638, -7.635, -5.399], [-2.16, -3.054, -5.399], [-4.319, -7.635, -5.399], [-6.478, -9.162, -5.399], [-4.319, -1.527, -5.399], [-10.797, -9.162, -5.399], [-8.638, -1.527, -5.399], [-4.319, 0.0, -3.239], [-6.478, -4.581, -3.239], [0.0, 0.0, -3.239], [-2.16, -4.581, -3.239], [-4.319, -6.108, -3.239], [-6.478, -10.689, -3.239], [-8.638, -6.108, -3.239], [-10.797, -10.689, -3.239], [-6.478, -9.162, -1.08], [-4.319, -1.527, -1.08], [-10.797, -9.162, -1.08], [-8.638, -1.527, -1.08], [-2.16, -3.054, -1.08], [-4.319, -7.635, -1.08], [-6.478, -3.054, -1.08], [-8.638, -7.635, -1.08], [-4.319, -6.108, 1.08], [-6.478, -10.689, 1.08], [-8.638, -6.108, 1.08], [-10.797, -10.689, 1.08], [-8.638, 0.0, 1.08], [-2.16, -4.581, 1.08], [-4.319, 0.0, 1.08], [-6.478, -4.581, 1.08], [-2.16, -3.054, 3.239], [-4.319, -7.635, 3.239], [-6.478, -3.054, 3.239], [-8.638, -7.635, 3.239], [-10.797, -9.162, 3.239], [-8.638, -1.527, 3.239], [-6.478, -9.162, 3.239], [-4.319, -1.527, 3.239], [-8.638, 0.0, 5.399], [-2.16, -4.581, 5.399], [-4.319, 0.0, 5.399], [-6.478, -4.581, 5.399], [-8.638, -6.108, 5.399], [-10.797, -10.689, 5.399], [-4.319, -6.108, 5.399], [-6.478, -10.689, 5.399], [-6.47, -2.993, 7.513], [-8.647, -7.678, 7.519], [-2.158, -3.004, 7.542], [-6.475, -9.176, 7.566], [-4.311, -7.658, 7.549], [-10.801, -9.204, 7.592], [-8.631, -1.483, 7.578], [-4.316, -1.478, 7.585], [-8.636, -6.076, 9.597], [-6.487, -4.574, 9.596], [-4.319, -6.067, 9.658], [-2.15, -4.573, 9.66], [-6.48, -10.717, 9.718], [-12.937, -12.199, 9.782], [-4.32, -0.038, 9.839], [-10.773, -10.659, 9.824], [-6.565, -3.257, 11.866], [-8.478, -7.47, 11.826], [-6.421, -9.246, 11.894], [-2.115, -3.23, 11.925], [-10.738, -8.977, 11.896], [-4.359, -7.452, 11.903], [-8.654, -1.502, 11.957], [-4.348, -1.662, 11.955], [-7.654, -5.571, 13.624], [-4.777, -5.605, 13.874], [-10.543, -5.536, 14.105], [-1.877, -0.686, 14.22], [-4.792, -10.448, 14.184], [-7.626, -10.452, 14.246], [-7.646, -0.686, 14.281], [-10.536, -10.459, 14.301], [-4.763, -0.671, 14.311], [-9.075, -3.207, 14.387], [-9.091, -7.983, 14.383], [-3.318, -8.013, 14.395], [-6.223, -7.992, 14.448], [-3.364, -3.189, 14.455], [-6.238, -3.319, 14.561], [-6.214, -6.264, 16.609], [-3.342, -6.294, 16.62], [-9.086, -6.294, 16.624], [-6.205, -11.224, 16.668], [-11.984, -11.218, 16.663], [-9.081, -11.217, 16.667], [-9.095, -1.443, 16.693], [-6.215, -1.432, 16.701], [-3.319, -1.429, 16.712], [-1.886, -3.895, 16.771], [-10.524, -8.749, 16.73], [-7.662, -8.762, 16.749], [-4.768, -8.765, 16.75], [-7.688, -3.888, 16.833], [-4.754, -3.887, 16.824], [-9.094, -9.553, 19.111], [-11.955, -9.553, 19.103], [-10.524, -11.99, 19.107], [-6.209, -9.558, 19.099], [-4.764, -12.0, 19.111], [-7.646, -2.207, 19.151], [-7.65, -11.996, 19.114], [-1.888, -2.221, 19.137], [-9.096, -4.687, 19.181], [-4.77, -2.208, 19.145], [-3.321, -4.683, 19.161], [-10.527, -7.094, 19.103], [-6.207, -4.678, 19.157], [-4.764, -7.094, 19.088], [-7.647, -7.092, 19.092], [-10.521, -10.356, 21.525], [-4.759, -10.354, 21.485], [-7.636, -0.585, 21.554], [-7.65, -10.358, 21.492], [-1.887, -0.583, 21.545], [-9.086, -3.019, 21.533], [-4.768, -0.587, 21.557], [-3.327, -3.024, 21.535], [-10.527, -5.473, 21.613], [-6.202, -3.027, 21.534], [-4.763, -5.475, 21.56], [-3.322, -7.897, 21.501], [-7.643, -5.475, 21.581], [-6.202, -7.905, 21.48], [-9.085, -7.897, 21.501]]}}, {"contact_face": "(111)", "contact_strains_percent": [2.5, -3.9], "area_angstrom2": 79.1, "formula": "Ag66As36In36", "electron_barrier_eV": -0.34, "hole_barrier_eV": 0.59, "interface_energy_J_per_m2": 0.69, "k_mesh": [4, 4, 1], "largest_force_eV_per_angstrom": 0.041, "relaxation_settled": true, "thickest_mixed_layer_angstrom": 0.0, "contact_atoms": 66, "contact_atoms_over_3.6_angstrom_from_the_semiconductors": 44, "structure_from_the_learned_potential": {"lattice_angstrom": [[4.319, 6.108, 0.0], [-8.638, 6.108, 0.0], [1.051, 2.235, 40.515]], "species": ["Ag", "Ag", "Ag", "Ag", "Ag", "Ag", "Ag", "Ag", "Ag", "Ag", "Ag", "Ag", "Ag", "Ag", "Ag", "Ag", "Ag", "Ag", "Ag", "Ag", "Ag", "Ag", "As", "As", "In", "In", "As", "In", "As", "In", "In", "As", "As", "In", "As", "As", "As", "In", "In", "In", "In", "As", "In", "As", "In", "As", "In", "As", "In", "As", "In", "As", "In", "As", "In", "As", "In", "As", "In", "As", "In", "As", "In", "As", "In", "As", "In", "As", "In", "As", "In", "As", "In", "As", "In", "As", "In", "In", "In", "As", "As", "As", "In", "As", "As", "In", "In", "As", "In", "As", "In", "In", "As", "As", "Ag", "Ag", "Ag", "Ag", "Ag", "Ag", "Ag", "Ag", "Ag", "Ag", "Ag", "Ag", "Ag", "Ag", "Ag", "Ag", "Ag", "Ag", "Ag", "Ag", "Ag", "Ag", "Ag", "Ag", "Ag", "Ag", "Ag", "Ag", "Ag", "Ag", "Ag", "Ag", "Ag", "Ag", "Ag", "Ag", "Ag", "Ag", "Ag", "Ag", "Ag", "Ag", "Ag", "Ag"], "cartesian_positions_angstrom": [[-6.076, 6.319, -16.716], [1.396, 5.177, -16.698], [-4.516, 11.89, -16.71], [-1.41, 4.624, -16.696], [-3.335, 6.878, -16.684], [-0.591, 7.431, -16.678], [-2.583, 9.677, -16.671], [-2.173, 1.86, -16.638], [-5.325, 9.11, -16.636], [-4.143, 4.062, -16.63], [0.556, 2.473, -16.638], [-0.169, 5.713, -14.438], [-7.64, 6.931, -14.411], [-2.138, 8.137, -14.368], [-4.876, 7.535, -14.335], [2.557, 6.288, -14.308], [-2.922, 5.266, -14.279], [-5.637, 4.736, -14.228], [-4.1, 10.318, -14.219], [0.605, 8.586, -14.176], [-1.001, 3.045, -14.138], [1.772, 3.573, -14.016], [-6.468, 7.737, -12.01], [-2.121, 1.708, -11.96], [4.303, 6.078, -11.897], [-4.338, 6.01, -11.871], [-2.166, 7.589, -11.875], [0.078, 6.159, -11.753], [-4.309, 10.695, -9.74], [-6.452, 9.155, -9.736], [-2.175, 9.138, -9.72], [-4.346, 4.556, -9.699], [0.046, 4.574, -9.682], [-2.146, 3.103, -9.688], [-6.47, 7.634, -7.58], [-2.147, 1.532, -7.571], [-2.164, 7.628, -7.562], [-4.312, 12.221, -7.548], [-4.321, 6.112, -7.539], [0.01, 6.129, -7.525], [-2.16, 9.162, -5.399], [-4.319, 4.581, -5.399], [-6.478, 9.162, -5.399], [-4.319, 10.689, -5.399], [-2.16, 3.054, -5.399], [0.0, 4.581, -5.399], [-4.319, 6.108, -3.239], [-2.16, 7.635, -3.239], [-8.638, 6.108, -3.239], [-6.478, 7.635, -3.239], [0.0, 6.108, -3.239], [-2.16, 1.527, -3.239], [-2.16, 9.162, -1.08], [-4.319, 4.581, -1.08], [-6.478, 9.162, -1.08], [-4.319, 10.689, -1.08], [-2.16, 3.054, -1.08], [0.0, 4.581, -1.08], [-4.319, 6.108, 1.08], [-2.16, 7.635, 1.08], [-8.638, 6.108, 1.08], [-6.478, 7.635, 1.08], [0.0, 6.108, 1.08], [-2.16, 1.527, 1.08], [-2.16, 9.162, 3.239], [-4.319, 4.581, 3.239], [-6.478, 9.162, 3.239], [-4.319, 10.689, 3.239], [-2.16, 3.054, 3.239], [0.0, 4.581, 3.239], [-4.319, 6.108, 5.399], [-2.16, 7.635, 5.399], [-8.638, 6.108, 5.399], [-6.478, 7.635, 5.399], [0.0, 6.108, 5.399], [-2.16, 1.527, 5.399], [-2.16, 3.079, 7.522], [-2.171, 9.171, 7.535], [-6.484, 9.17, 7.547], [-4.331, 4.578, 7.563], [0.002, 4.59, 7.573], [-4.323, 10.688, 7.578], [-0.009, 6.165, 9.688], [-2.132, 1.521, 9.678], [-2.207, 7.622, 9.7], [-4.349, 6.09, 9.721], [-4.312, 12.211, 9.731], [-6.487, 7.641, 9.737], [-2.101, 3.107, 11.745], [-4.345, 4.533, 11.869], [-2.21, 9.068, 11.878], [2.12, 3.026, 11.89], [0.016, 4.761, 11.957], [-4.343, 10.798, 12.005], [-0.447, 0.498, 14.015], [1.104, 6.07, 14.15], [-1.623, 5.52, 14.182], [-6.315, 7.235, 14.209], [-3.539, 7.768, 14.222], [-0.836, 8.307, 14.284], [0.325, 3.219, 14.293], [-2.786, 10.577, 14.334], [-4.364, 5.059, 14.358], [-5.539, 9.962, 14.413], [-2.412, 2.65, 14.427], [0.75, 1.679, 16.621], [-0.394, 6.702, 16.63], [2.355, 7.173, 16.646], [-3.133, 6.145, 16.653], [-2.381, 8.936, 16.68], [-5.908, 5.601, 16.673], [-1.208, 3.935, 16.675], [1.532, 4.465, 16.679], [-5.113, 8.337, 16.688], [-4.34, 11.143, 16.7], [-3.958, 3.373, 16.702], [0.804, 7.862, 19.044], [-0.003, 5.098, 19.056], [-0.778, 2.31, 19.034], [-5.5, 3.983, 19.08], [-1.944, 7.313, 19.041], [-2.749, 4.537, 19.076], [-7.45, 6.21, 19.048], [-3.926, 9.527, 19.087], [-4.69, 6.75, 19.057], [2.751, 5.64, 19.075], [1.964, 2.864, 19.05], [-0.742, 8.485, 21.443], [-1.548, 5.701, 21.459], [-2.316, 2.929, 21.451], [-2.731, 10.712, 21.459], [-3.48, 7.916, 21.458], [-4.298, 5.156, 21.462], [-0.349, 0.711, 21.442], [-5.478, 10.163, 21.466], [-6.239, 7.379, 21.433], [1.207, 6.268, 21.449], [0.42, 3.5, 21.439]]}, "structure_relaxed_in_r2scan": {"lattice_angstrom": [[4.319, 6.108, 0.0], [-8.638, 6.108, 0.0], [1.073, 2.323, 40.488]], "species": ["Ag", "Ag", "Ag", "Ag", "Ag", "Ag", "Ag", "Ag", "Ag", "Ag", "Ag", "Ag", "Ag", "Ag", "Ag", "Ag", "Ag", "Ag", "Ag", "Ag", "Ag", "Ag", "As", "As", "In", "In", "As", "In", "As", "In", "In", "As", "As", "In", "As", "As", "As", "In", "In", "In", "In", "As", "In", "As", "In", "As", "In", "As", "In", "As", "In", "As", "In", "As", "In", "As", "In", "As", "In", "As", "In", "As", "In", "As", "In", "As", "In", "As", "In", "As", "In", "As", "In", "As", "In", "As", "In", "In", "In", "As", "As", "As", "In", "As", "As", "In", "In", "As", "In", "As", "In", "In", "As", "As", "Ag", "Ag", "Ag", "Ag", "Ag", "Ag", "Ag", "Ag", "Ag", "Ag", "Ag", "Ag", "Ag", "Ag", "Ag", "Ag", "Ag", "Ag", "Ag", "Ag", "Ag", "Ag", "Ag", "Ag", "Ag", "Ag", "Ag", "Ag", "Ag", "Ag", "Ag", "Ag", "Ag", "Ag", "Ag", "Ag", "Ag", "Ag", "Ag", "Ag", "Ag", "Ag", "Ag", "Ag"], "cartesian_positions_angstrom": [[-6.069, 6.299, -16.718], [1.396, 5.155, -16.711], [-4.513, 11.864, -16.712], [-1.41, 4.601, -16.693], [-3.324, 6.855, -16.681], [-0.586, 7.413, -16.68], [-2.577, 9.655, -16.664], [-2.167, 1.844, -16.634], [-5.328, 9.09, -16.637], [-4.142, 4.045, -16.63], [0.557, 2.449, -16.645], [-0.155, 5.702, -14.456], [-7.631, 6.917, -14.433], [-2.131, 8.139, -14.368], [-4.87, 7.544, -14.36], [2.569, 6.267, -14.34], [-2.9, 5.257, -14.273], [-5.618, 4.737, -14.223], [-4.091, 10.308, -14.222], [0.616, 8.579, -14.208], [-0.989, 3.03, -14.162], [1.777, 3.563, -14.026], [-6.497, 7.771, -11.997], [-2.149, 1.706, -11.96], [4.289, 6.06, -11.936], [-4.366, 6.037, -11.888], [-2.167, 7.592, -11.865], [0.068, 6.123, -11.786], [-4.313, 10.712, -9.727], [-6.457, 9.169, -9.741], [-2.178, 9.148, -9.739], [-4.356, 4.577, -9.692], [0.032, 4.582, -9.662], [-2.159, 3.11, -9.722], [-6.475, 7.647, -7.569], [-2.153, 1.551, -7.57], [-2.168, 7.642, -7.557], [-4.319, 12.23, -7.559], [-4.326, 6.117, -7.55], [0.005, 6.138, -7.536], [-2.16, 9.162, -5.399], [-4.319, 4.581, -5.399], [-6.478, 9.162, -5.399], [-4.319, 10.689, -5.399], [-2.16, 3.054, -5.399], [0.0, 4.581, -5.399], [-4.319, 6.108, -3.239], [-2.16, 7.635, -3.239], [-8.638, 6.108, -3.239], [-6.478, 7.635, -3.239], [0.0, 6.108, -3.239], [-2.16, 1.527, -3.239], [-2.16, 9.162, -1.08], [-4.319, 4.581, -1.08], [-6.478, 9.162, -1.08], [-4.319, 10.689, -1.08], [-2.16, 3.054, -1.08], [0.0, 4.581, -1.08], [-4.319, 6.108, 1.08], [-2.16, 7.635, 1.08], [-8.638, 6.108, 1.08], [-6.478, 7.635, 1.08], [0.0, 6.108, 1.08], [-2.16, 1.527, 1.08], [-2.16, 9.162, 3.239], [-4.319, 4.581, 3.239], [-6.478, 9.162, 3.239], [-4.319, 10.689, 3.239], [-2.16, 3.054, 3.239], [0.0, 4.581, 3.239], [-4.319, 6.108, 5.399], [-2.16, 7.635, 5.399], [-8.638, 6.108, 5.399], [-6.478, 7.635, 5.399], [0.0, 6.108, 5.399], [-2.16, 1.527, 5.399], [-2.159, 3.08, 7.536], [-2.171, 9.166, 7.552], [-6.483, 9.169, 7.561], [-4.332, 4.581, 7.554], [0.003, 4.6, 7.571], [-4.321, 10.692, 7.566], [-0.006, 6.159, 9.719], [-2.129, 1.513, 9.654], [-2.203, 7.623, 9.696], [-4.335, 6.076, 9.74], [-4.302, 12.204, 9.742], [-6.476, 7.634, 9.717], [-2.084, 3.054, 11.77], [-4.33, 4.506, 11.864], [-2.229, 9.078, 11.896], [2.116, 2.972, 11.926], [0.012, 4.74, 11.956], [-4.359, 10.807, 12.002], [-0.462, 0.48, 14.02], [1.1, 6.054, 14.164], [-1.621, 5.494, 14.208], [-6.326, 7.218, 14.206], [-3.549, 7.755, 14.217], [-0.85, 8.275, 14.297], [0.312, 3.19, 14.322], [-2.799, 10.57, 14.368], [-4.37, 5.047, 14.36], [-5.56, 9.938, 14.435], [-2.419, 2.633, 14.441], [0.75, 1.662, 16.643], [-0.398, 6.686, 16.635], [2.353, 7.164, 16.649], [-3.141, 6.134, 16.654], [-2.388, 8.919, 16.685], [-5.913, 5.593, 16.675], [-1.221, 3.93, 16.682], [1.516, 4.46, 16.687], [-5.114, 8.325, 16.693], [-4.358, 11.134, 16.689], [-3.967, 3.363, 16.698], [0.806, 7.87, 19.032], [0.004, 5.107, 19.056], [-0.784, 2.316, 19.026], [-5.495, 3.991, 19.071], [-1.942, 7.317, 19.035], [-2.749, 4.546, 19.068], [-7.449, 6.215, 19.04], [-3.919, 9.537, 19.075], [-4.692, 6.76, 19.046], [2.754, 5.657, 19.067], [1.969, 2.875, 19.045], [-0.733, 8.508, 21.436], [-1.546, 5.726, 21.444], [-2.313, 2.956, 21.435], [-2.72, 10.74, 21.44], [-3.475, 7.943, 21.45], [-4.292, 5.188, 21.443], [-0.335, 0.741, 21.43], [-5.473, 10.195, 21.434], [-6.232, 7.403, 21.43], [1.214, 6.294, 21.436], [0.425, 3.523, 21.419]]}}, {"contact_face": "(110)", "contact_strains_percent": [-0.8, -0.8], "area_angstrom2": 105.5, "formula": "Ag84As52In52", "electron_barrier_eV": -0.26, "hole_barrier_eV": 0.51, "interface_energy_J_per_m2": 0.76, "k_mesh": [4, 2, 1], "largest_force_eV_per_angstrom": 0.039, "relaxation_settled": true, "thickest_mixed_layer_angstrom": 0.0, "contact_atoms": 84, "contact_atoms_over_3.6_angstrom_from_the_semiconductors": 57, "structure_from_the_learned_potential": {"lattice_angstrom": [[8.638, 0.0, 0.0], [0.0, 12.216, 0.0], [-3.068, 2.143, 41.962]], "species": ["Ag", "Ag", "Ag", "Ag", "Ag", "Ag", "Ag", "Ag", "Ag", "Ag", "Ag", "Ag", "Ag", "Ag", "Ag", "Ag", "Ag", "Ag", "Ag", "Ag", "Ag", "Ag", "Ag", "Ag", "Ag", "Ag", "Ag", "Ag", "Ag", "In", "As", "In", "As", "As", "As", "In", "In", "In", "As", "As", "As", "In", "In", "As", "In", "As", "In", "As", "As", "In", "As", "In", "In", "As", "As", "In", "In", "In", "As", "In", "As", "In", "As", "In", "As", "In", "As", "In", "As", "In", "As", "In", "As", "In", "As", "In", "As", "In", "As", "In", "As", "In", "As", "In", "As", "In", "As", "In", "As", "In", "As", "In", "As", "In", "As", "In", "As", "In", "As", "In", "As", "In", "As", "In", "As", "In", "As", "In", "As", "In", "In", "As", "As", "In", "In", "As", "As", "In", "In", "As", "In", "As", "As", "As", "In", "In", "In", "As", "As", "As", "In", "As", "In", "Ag", "Ag", "Ag", "Ag", "Ag", "Ag", "Ag", "Ag", "Ag", "Ag", "Ag", "Ag", "Ag", "Ag", "Ag", "Ag", "Ag", "Ag", "Ag", "Ag", "Ag", "Ag", "Ag", "Ag", "Ag", "Ag", "Ag", "Ag", "Ag", "Ag", "Ag", "Ag", "Ag", "Ag", "Ag", "Ag", "Ag", "Ag", "Ag", "Ag", "Ag", "Ag", "Ag", "Ag", "Ag", "Ag", "Ag", "Ag", "Ag", "Ag", "Ag", "Ag", "Ag", "Ag", "Ag"], "cartesian_positions_angstrom": [[6.341, 8.866, -19.265], [3.447, 4.692, -19.146], [3.478, 8.873, -19.175], [0.573, 8.872, -19.159], [0.611, 4.681, -19.121], [6.346, 0.681, -19.107], [0.587, 0.697, -19.068], [6.345, 4.694, -19.094], [3.468, 0.684, -19.077], [7.782, 6.773, -17.791], [4.893, 6.796, -17.796], [2.021, 6.867, -17.726], [2.026, 10.881, -17.669], [7.792, 10.9, -17.663], [4.923, 10.887, -17.669], [4.896, 2.666, -17.587], [7.77, 2.67, -17.553], [2.022, 2.606, -17.471], [6.359, 8.737, -16.469], [3.45, 4.862, -16.369], [0.568, 4.827, -16.34], [3.518, 8.832, -16.253], [0.582, 8.856, -16.198], [6.258, 4.803, -16.184], [6.355, 0.65, -16.112], [3.49, 0.626, -15.997], [0.592, 0.667, -15.969], [7.707, 6.832, -14.838], [2.085, 6.755, -14.772], [2.165, 2.757, -14.336], [4.377, 10.961, -14.258], [6.465, 2.682, -14.186], [0.053, 11.061, -14.144], [4.356, 4.41, -14.033], [8.58, 4.38, -13.888], [6.585, 9.456, -13.869], [2.169, 9.501, -13.843], [4.364, 6.087, -11.965], [2.18, 1.556, -11.918], [2.199, 7.648, -11.921], [6.501, 7.68, -11.9], [4.294, 12.209, -11.852], [0.024, 6.113, -11.831], [6.474, 1.47, -11.83], [0.044, 0.05, -11.764], [4.339, 4.63, -9.753], [2.195, 3.084, -9.751], [4.322, 10.667, -9.718], [8.65, 4.583, -9.699], [6.472, 3.077, -9.722], [0.021, 10.658, -9.691], [6.485, 9.165, -9.671], [2.178, 9.147, -9.667], [2.17, 1.546, -7.59], [6.483, 1.533, -7.574], [4.32, 12.226, -7.55], [4.329, 6.099, -7.552], [0.012, 12.232, -7.543], [6.484, 7.618, -7.548], [8.639, 6.104, -7.54], [2.166, 7.605, -7.544], [2.16, 3.054, -5.399], [0.0, 10.689, -5.399], [2.16, 9.162, -5.399], [0.0, 4.581, -5.399], [6.478, 3.054, -5.399], [4.319, 10.689, -5.399], [6.478, 9.162, -5.399], [4.319, 4.581, -5.399], [4.319, 6.108, -3.239], [2.16, 1.527, -3.239], [4.319, 12.216, -3.239], [2.16, 7.635, -3.239], [0.0, 6.108, -3.239], [6.478, 1.527, -3.239], [0.0, 12.216, -3.239], [6.478, 7.635, -3.239], [6.478, 9.162, -1.08], [4.319, 4.581, -1.08], [6.478, 3.054, -1.08], [4.319, 10.689, -1.08], [2.16, 9.162, -1.08], [0.0, 4.581, -1.08], [2.16, 3.054, -1.08], [0.0, 10.689, -1.08], [0.0, 0.0, 1.08], [6.478, 7.635, 1.08], [0.0, 6.108, 1.08], [6.478, 1.527, 1.08], [4.319, 0.0, 1.08], [2.16, 7.635, 1.08], [4.319, 6.108, 1.08], [2.16, 1.527, 1.08], [2.16, 3.054, 3.239], [0.0, 10.689, 3.239], [2.16, 9.162, 3.239], [0.0, 4.581, 3.239], [6.478, 3.054, 3.239], [4.319, 10.689, 3.239], [6.478, 9.162, 3.239], [4.319, 4.581, 3.239], [4.319, 6.108, 5.399], [2.16, 1.527, 5.399], [4.319, 0.0, 5.399], [2.16, 7.635, 5.399], [0.0, 6.108, 5.399], [6.478, 1.527, 5.399], [0.0, 0.0, 5.399], [6.478, 7.635, 5.399], [6.474, 3.066, 7.529], [2.173, 3.039, 7.532], [8.628, 10.677, 7.545], [0.015, 4.551, 7.549], [6.445, 9.173, 7.556], [2.18, 9.185, 7.56], [4.309, 4.568, 7.579], [4.32, 10.736, 7.594], [0.024, 6.179, 9.608], [0.029, 12.214, 9.675], [6.439, 7.57, 9.681], [4.253, 6.102, 9.727], [2.178, 1.536, 9.734], [6.483, 1.556, 9.752], [2.157, 7.689, 9.758], [4.329, 12.193, 9.812], [6.524, 3.422, 11.637], [2.074, 3.274, 11.69], [8.542, 10.515, 11.728], [4.352, 10.519, 11.87], [0.02, 4.954, 11.985], [6.459, 8.837, 12.002], [4.272, 4.822, 12.146], [2.119, 8.94, 12.152], [7.58, 0.802, 12.601], [0.421, 6.862, 13.772], [3.319, 6.812, 13.805], [6.186, 6.842, 13.926], [6.081, 11.052, 13.995], [0.416, 2.838, 13.995], [3.335, 2.792, 14.103], [3.25, 11.159, 14.082], [0.405, 11.089, 14.146], [6.18, 2.72, 14.241], [1.852, 8.845, 15.245], [7.595, 8.888, 15.333], [4.72, 8.893, 15.363], [4.754, 4.882, 15.463], [7.615, 4.886, 15.47], [1.849, 4.873, 15.464], [1.839, 0.875, 15.524], [7.607, 0.783, 15.576], [4.713, 0.788, 15.604], [3.29, 6.904, 16.855], [6.172, 10.901, 16.9], [0.408, 6.921, 16.855], [3.258, 10.902, 16.898], [6.169, 6.905, 16.903], [0.424, 10.895, 16.926], [0.395, 2.872, 16.962], [3.297, 2.876, 16.984], [6.162, 2.869, 17.045], [1.842, 4.912, 18.41], [1.842, 0.788, 18.404], [1.847, 8.88, 18.366], [7.611, 4.91, 18.431], [7.605, 0.769, 18.427], [7.604, 8.902, 18.393], [4.72, 4.914, 18.434], [4.725, 0.765, 18.439], [4.723, 8.9, 18.38], [0.401, 2.848, 19.871], [0.407, 10.95, 19.861], [0.398, 6.892, 19.892], [6.162, 2.849, 19.905], [6.162, 10.948, 19.871], [6.168, 6.891, 19.909], [3.283, 2.849, 19.871], [3.276, 10.948, 19.826], [3.282, 6.888, 19.896], [7.6, 0.819, 21.338], [7.599, 8.935, 21.356], [7.602, 4.823, 21.387], [4.726, 0.825, 21.327], [4.723, 8.911, 21.327], [4.717, 4.844, 21.386], [1.832, 0.829, 21.311], [1.839, 8.909, 21.311], [1.842, 4.839, 21.37]]}, "structure_relaxed_in_r2scan": {"lattice_angstrom": [[8.638, 0.0, 0.0], [0.0, 12.216, 0.0], [-3.019, 2.14, 41.943]], "species": ["Ag", "Ag", "Ag", "Ag", "Ag", "Ag", "Ag", "Ag", "Ag", "Ag", "Ag", "Ag", "Ag", "Ag", "Ag", "Ag", "Ag", "Ag", "Ag", "Ag", "Ag", "Ag", "Ag", "Ag", "Ag", "Ag", "Ag", "Ag", "Ag", "In", "As", "In", "As", "As", "As", "In", "In", "In", "As", "As", "As", "In", "In", "As", "In", "As", "In", "As", "As", "In", "As", "In", "In", "As", "As", "In", "In", "In", "As", "In", "As", "In", "As", "In", "As", "In", "As", "In", "As", "In", "As", "In", "As", "In", "As", "In", "As", "In", "As", "In", "As", "In", "As", "In", "As", "In", "As", "In", "As", "In", "As", "In", "As", "In", "As", "In", "As", "In", "As", "In", "As", "In", "As", "In", "As", "In", "As", "In", "As", "In", "In", "As", "As", "In", "In", "As", "As", "In", "In", "As", "In", "As", "As", "As", "In", "In", "In", "As", "As", "As", "In", "As", "In", "Ag", "Ag", "Ag", "Ag", "Ag", "Ag", "Ag", "Ag", "Ag", "Ag", "Ag", "Ag", "Ag", "Ag", "Ag", "Ag", "Ag", "Ag", "Ag", "Ag", "Ag", "Ag", "Ag", "Ag", "Ag", "Ag", "Ag", "Ag", "Ag", "Ag", "Ag", "Ag", "Ag", "Ag", "Ag", "Ag", "Ag", "Ag", "Ag", "Ag", "Ag", "Ag", "Ag", "Ag", "Ag", "Ag", "Ag", "Ag", "Ag", "Ag", "Ag", "Ag", "Ag", "Ag", "Ag"], "cartesian_positions_angstrom": [[6.316, 8.862, -19.269], [3.418, 4.692, -19.158], [3.452, 8.863, -19.193], [0.552, 8.868, -19.179], [0.582, 4.682, -19.147], [6.325, 0.671, -19.109], [0.567, 0.701, -19.073], [6.323, 4.695, -19.126], [3.446, 0.681, -19.079], [7.766, 6.766, -17.818], [4.879, 6.781, -17.833], [1.994, 6.844, -17.767], [2.008, 10.872, -17.666], [7.783, 10.892, -17.67], [4.894, 10.878, -17.666], [4.885, 2.67, -17.596], [7.751, 2.672, -17.57], [2.013, 2.622, -17.495], [6.334, 8.717, -16.504], [3.443, 4.87, -16.381], [0.55, 4.818, -16.367], [3.488, 8.772, -16.314], [0.562, 8.823, -16.243], [6.258, 4.816, -16.231], [6.34, 0.655, -16.141], [3.471, 0.622, -16.04], [0.573, 0.675, -16.016], [7.691, 6.833, -14.868], [2.041, 6.777, -14.836], [2.194, 2.728, -14.381], [4.416, 10.968, -14.252], [6.493, 2.668, -14.214], [0.088, 11.073, -14.139], [4.38, 4.41, -14.04], [8.603, 4.388, -13.882], [6.634, 9.437, -13.928], [2.2, 9.496, -13.875], [4.378, 6.098, -11.988], [2.199, 1.586, -11.906], [2.212, 7.67, -11.911], [6.514, 7.7, -11.902], [4.311, 12.214, -11.864], [0.033, 6.123, -11.848], [6.49, 1.486, -11.819], [0.065, 0.061, -11.773], [4.347, 4.641, -9.75], [2.205, 3.092, -9.751], [4.325, 10.676, -9.71], [8.658, 4.592, -9.695], [6.48, 3.082, -9.73], [0.029, 10.662, -9.69], [6.489, 9.166, -9.686], [2.186, 9.142, -9.672], [2.172, 1.551, -7.579], [6.486, 1.538, -7.566], [4.323, 12.226, -7.558], [4.336, 6.103, -7.557], [0.016, 12.229, -7.554], [6.488, 7.631, -7.54], [8.643, 6.108, -7.544], [2.171, 7.613, -7.531], [2.16, 3.054, -5.399], [0.0, 10.689, -5.399], [2.16, 9.162, -5.399], [0.0, 4.581, -5.399], [6.478, 3.054, -5.399], [4.319, 10.689, -5.399], [6.478, 9.162, -5.399], [4.319, 4.581, -5.399], [4.319, 6.108, -3.239], [2.16, 1.527, -3.239], [4.319, 12.216, -3.239], [2.16, 7.635, -3.239], [0.0, 6.108, -3.239], [6.478, 1.527, -3.239], [0.0, 12.216, -3.239], [6.478, 7.635, -3.239], [6.478, 9.162, -1.08], [4.319, 4.581, -1.08], [6.478, 3.054, -1.08], [4.319, 10.689, -1.08], [2.16, 9.162, -1.08], [0.0, 4.581, -1.08], [2.16, 3.054, -1.08], [0.0, 10.689, -1.08], [0.0, 0.0, 1.08], [6.478, 7.635, 1.08], [0.0, 6.108, 1.08], [6.478, 1.527, 1.08], [4.319, 0.0, 1.08], [2.16, 7.635, 1.08], [4.319, 6.108, 1.08], [2.16, 1.527, 1.08], [2.16, 3.054, 3.239], [0.0, 10.689, 3.239], [2.16, 9.162, 3.239], [0.0, 4.581, 3.239], [6.478, 3.054, 3.239], [4.319, 10.689, 3.239], [6.478, 9.162, 3.239], [4.319, 4.581, 3.239], [4.319, 6.108, 5.399], [2.16, 1.527, 5.399], [4.319, 0.0, 5.399], [2.16, 7.635, 5.399], [0.0, 6.108, 5.399], [6.478, 1.527, 5.399], [0.0, 0.0, 5.399], [6.478, 7.635, 5.399], [6.463, 3.066, 7.539], [2.166, 3.033, 7.556], [8.627, 10.691, 7.541], [0.007, 4.554, 7.534], [6.441, 9.182, 7.566], [2.179, 9.19, 7.566], [4.298, 4.575, 7.562], [4.315, 10.754, 7.593], [0.019, 6.183, 9.598], [0.01, 12.228, 9.695], [6.429, 7.58, 9.654], [4.245, 6.103, 9.723], [2.164, 1.559, 9.767], [6.469, 1.58, 9.749], [2.149, 7.708, 9.742], [4.32, 12.203, 9.848], [6.533, 3.409, 11.699], [2.068, 3.316, 11.74], [8.52, 10.518, 11.727], [4.34, 10.497, 11.87], [0.007, 4.99, 11.965], [6.454, 8.809, 12.017], [4.278, 4.859, 12.131], [2.105, 8.912, 12.19], [7.558, 0.8, 12.644], [0.41, 6.861, 13.813], [3.312, 6.817, 13.844], [6.178, 6.843, 13.95], [6.081, 11.044, 14.019], [0.414, 2.771, 14.045], [3.318, 2.745, 14.144], [3.241, 11.167, 14.094], [0.404, 11.091, 14.16], [6.177, 2.701, 14.278], [1.854, 8.848, 15.257], [7.59, 8.89, 15.335], [4.715, 8.892, 15.374], [4.74, 4.872, 15.472], [7.616, 4.879, 15.476], [1.842, 4.861, 15.454], [1.832, 0.844, 15.563], [7.597, 0.76, 15.599], [4.715, 0.771, 15.628], [3.287, 6.896, 16.859], [6.17, 10.893, 16.917], [0.406, 6.92, 16.854], [3.253, 10.894, 16.91], [6.166, 6.899, 16.896], [0.425, 10.886, 16.935], [0.391, 2.861, 16.979], [3.295, 2.865, 17.0], [6.158, 2.856, 17.053], [1.842, 4.898, 18.396], [1.846, 0.781, 18.42], [1.848, 8.88, 18.366], [7.605, 4.9, 18.436], [7.609, 0.772, 18.423], [7.607, 8.893, 18.384], [4.723, 4.897, 18.439], [4.722, 0.763, 18.451], [4.726, 8.898, 18.366], [0.414, 2.848, 19.88], [0.403, 10.95, 19.844], [0.415, 6.875, 19.87], [6.17, 2.829, 19.907], [6.166, 10.949, 19.849], [6.167, 6.892, 19.88], [3.286, 2.851, 19.881], [3.287, 10.939, 19.821], [3.286, 6.881, 19.878], [7.617, 0.812, 21.318], [7.611, 8.926, 21.315], [7.616, 4.823, 21.365], [4.738, 0.817, 21.313], [4.735, 8.907, 21.293], [4.73, 4.838, 21.367], [1.848, 0.818, 21.294], [1.844, 8.905, 21.277], [1.857, 4.836, 21.367]]}}], "notes_on_the_results": {"notes": ["at electron barriers under 0.11 eV the Fermi level is inside r²SCAN's own conduction band, whose electrons may hold the barrier up"]}, "run_times": ["structure search with the learned potential PET-MAD, 8 runs (80 to 188 atoms): 466 to 873 s each on 16 vCPUs (AMD EPYC, Intel Xeon).", "r²SCAN relaxation in our DFT code, 2 runs (138 atoms): 177 to 238 s each on 16 vCPUs (AMD EPYC).", "r²SCAN single point in our DFT code (138 atoms): 715 s on 60 vCPUs (AMD EPYC).", "r²SCAN relaxation in our DFT code, 2 runs (186 to 188 atoms): 179 to 262 s each on 60 vCPUs (AMD EPYC).", "r²SCAN single point in our DFT code, 3 runs (138 to 188 atoms): 235 to 349 s each on 60 vCPUs (AMD EPYC)."]}